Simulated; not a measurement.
{"formula": "TlMgVO4", "space_group": "F-43m", "property": "refractive index and optical absorption", "method": {"name": "r²SCAN by independent particles, moved to HSE06's gap, without excitons, local fields, phonons or spin–orbit coupling", "program": "dft", "known_error": "In our tests on 54 crystals with direct gaps over 1.2 eV, it missed the refractive index measured below the gap by 3% on average, while Abbe numbers were about a quarter too high, and absorption near the edge was often only half the measured."}, "notes": ["If p, d or f levels of Tl form a band edge, spin–orbit coupling mixes them, which can brighten a weak or forbidden transition, though not one that parity forbids.", "The onsets share the error of HSE06's gap. In our tests on 35 oxides of early transition metals to which it gave over 4 eV, HSE06's gap was always wider than the measured one, mostly an edge of absorption, by 1.0 eV on average.", "The remaining notes are on the crystal's structure and ground state.", "In our tests on thirteen oxides of pentavalent V, the gap in r²SCAN was from 13% narrower than the measured one to 30% wider, and more often wider.", "With spin–orbit coupling a gap in r²SCAN is usually too narrow, so it needn't be nearer the real one than the gap without."], "caution": "Some of these results are doubtful; see the notes after them.", "structure": {"cell": {"a": 8.308}, "sites": [["Tl", "4a", 0, 0, 0], ["Mg", "4c", 0.25, 0.25, 0.25], ["V", "4b", 0.5, 0.5, 0.5], ["O", "16e", 0.3818, 0.3818, 0.3818]], "relaxed_in": "r²SCAN", "starting_structure": "a calculated one from the Alexandria database"}, "values": {"refractive_index_at_long_wavelengths": 1.8, "electronic_permittivity": 3.22, "refractive_index_at_589_nm": 1.84, "abbe_number": 24, "onset_of_direct_absorption_at_1_per_μm_eV": 5.02, "onset_above_band_gap_eV": 0.0, "onset_of_direct_absorption_at_10_per_μm_eV": 5.02, "direct_absorption_at_589_nm_per_μm": 0, "efficiency_of_an_ideal_solar_cell_0.5_μm_thick_by_direct_absorption_percent": 0.0}, "ground_state": {"method": "r²SCAN", "program": "dft", "energy_above_hull_meV_per_atom": 94, "magnetic_order": "none"}, "notes_on_the_results": {"notes": ["Every transition is moved up by 0.95 eV, which makes the least direct gap 5.02 eV, as in HSE06. That is also its band gap.", "The transition across r²SCAN's least direct gap, at L, is weak: its Kane energy 2|p|²/m is 0.95 eV, as a mean over polarisations. That is summed over the 3 transitions within about 0.03 eV of the lowest. The first transition at that point whose mean Kane energy is 1 eV or more lies 1.20 eV higher. But absorption is strong just above that gap, so the transition across the least direct gap doesn't describe the edge.", "Up to 12 eV, the mean ε₂, smoothed by 0.1 eV, has 6 peaks, of which the lowest in energy and the most prominent are 2.8 at 5.2 eV, 6.7 at 6.5 eV, 4.9 at 7.2 eV and 3.8 at 9.7 eV.", "Spin–orbit coupling, which is left out, narrows the least direct gap by 0.50 eV, and may move the onsets by as much."]}, "run_times": {"this_property": ["HSE06 single point with band energies (7 atoms, 4×4×4 k-mesh, bands at 2 k-points): 12 s on 16 vCPUs (Intel Xeon).", "r²SCAN single point with independent-particle optics (7 atoms, 5×5×5 k-mesh, 64 bands, k·p interpolation between the k-points): 27 s on 4 vCPUs (Intel Xeon).", "r²SCAN single point with independent-particle optics (7 atoms, 5×5×5 k-mesh, 1 k-point for the optics, 21 empty bands): 9 s on 4 vCPUs (Intel Xeon).", "Together these used 5.6 vCPU-minutes."]}}